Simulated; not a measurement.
{"formula": "BaS2", "space_group": "I4/mcm", "property": "band gap under pressure", "method": {"name": "r²SCAN+rVV10, from cells of slightly less and more volume with the shape and atoms relaxed, at 0 K", "program": "dft", "known_error": "In our tests of r²SCAN on nine mostly stiff crystals without moments, the gap's dE/d ln V was on average 1.0 eV from the measured one and its dE/dP 7 meV per GPa, though a soft crystal's error per GPa can be many times that."}, "notes": ["The remaining notes are on the crystal's structure and ground state.", "The gap in r²SCAN+rVV10 is typically 20 to 30% too narrow, by our tests."], "caution": "Some of these results are doubtful; see the notes after them.", "values": {"gap_slope_with_pressure_meV_per_GPa": -27.8, "gap_slope_with_log_volume_eV": 1.36, "least_direct_gap_slope_with_log_volume_eV": 0.9, "hydrostatic_bulk_modulus_GPa": 48.8}, "structure": {"cell": {"a": 6.332, "c": 8.158}, "sites": [["Ba", "4a", 0, 0, 0.25], ["S", "8h", 0.1179, 0.6179, 0]], "relaxed_in": "r²SCAN+rVV10", "starting_structure": "a calculated one from the Alexandria database"}, "ground_state": {"method": "r²SCAN+rVV10", "program": "dft", "energy_above_hull_meV_per_atom": 25, "band_gap_eV": 1.73, "magnetic_order": "none"}, "notes_on_the_results": {"notes": ["With 2% less and more volume (steps of 0.02 in ln V), and the shape and atoms relaxed, the pressure changes by +1.02 and −0.93 GPa, which is a bulk modulus of 48.8 GPa. Each 1% of volume changes a by 0.32% and c by 0.36%.", "The r²SCAN+rVV10 gap changes by −28 meV when squeezed and by +26 meV when stretched, so dE/d ln V is 1.36 eV and dE/dP is −27.8 meV per GPa.", "The least direct gap changes by −19 meV when squeezed and by +17 meV when stretched, so its dE/d ln V is 0.90 eV and its dE/dP is −18.4 meV per GPa.", "A slope of under 1 eV in the volume is within the method's error, so even its sign is unsure.", "The remaining notes are on the crystal's structure and ground state.", "Another structure of this formula, a measured one (COD 2106695) in space group C2/c, lies 19 meV per atom below the crystal."]}, "run_times": {"this_property": ["r²SCAN+rVV10 relaxation in a fixed cell, 5 runs (6 atoms, 6×6×6 k-mesh): from 8 s (1 step) to 12 s (3 steps) on 4 vCPUs, summing to 48 s.", "r²SCAN+rVV10 single point with band energies, 3 runs (6 atoms, 75 k-points, bands at 37 k-points): 6 to 8 s each on 4 vCPUs, summing to 21 s.", "Together these used 4.6 vCPU-minutes."]}}